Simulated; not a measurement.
{"formula": "ZnAl2TeSe3", "space_group": "P1", "property": "piezoelectric response", "method": {"name": "r²SCAN+rVV10, from the Berry phases and stresses of strained cells, the Born charges and the vibrations at Γ, at 0 K, with the response to a field in r²SCAN", "program": "dft", "known_error": "In our tests of r²SCAN on three crystals like wurtzite, d₃₃ was 2 to 20% from the measured one, and a soft crystal's coefficients, or those whose electrons' and atoms' parts largely cancel, can be much further off."}, "notes": ["The coefficients are the independent ones of one domain, in Voigt's notation, with x along a and y in the plane of a and b. e is for a held strain, and d for a free crystal. Both change sign in the inverted crystal.", "The values leave out spin–orbit coupling.", "The remaining notes are on the crystal's structure and ground state.", "The gap in r²SCAN+rVV10 is typically 20 to 30% too narrow, by our tests."], "caution": "Some of these results are doubtful; see the notes after them.", "structure": {"cell": {"a": 5.656, "b": 5.677, "c": 6.763, "alpha": 113.44, "beta": 113.76, "gamma": 91.06}, "sites": [["Zn", "1a", 0, 0, 0], ["Al", "1a", 0.2241, 0.7376, 0.4853], ["Al", "1a", 0.4845, 0.5175, 0.0025], ["Te", "1a", 0.618, 0.1393, 0.7199], ["Se", "1a", 0.1069, 0.6142, 0.7402], ["Se", "1a", 0.377, 0.3851, 0.2583], ["Se", "1a", 0.8605, 0.882, 0.2575]], "relaxed_in": "r²SCAN+rVV10", "starting_structure": "a calculated one from the Open Quantum Materials Database"}, "values": {"largest_longitudinal_e_C_per_m2": 0.16, "largest_longitudinal_d_pC_per_N": 2.0, "largest_shear_d_pC_per_N": 3.2, "size_of_hydrostatic_d_pC_per_N": 0.6, "largest_longitudinal_g_mV_m_per_N": 25.9, "largest_thickness_coupling_k2_percent": 0.3, "largest_shear_thickness_coupling_k2_percent": 0.5, "largest_clamped_film_e31f_C_per_m2": 0.11, "largest_harvesting_figure_GPa": 0.16, "e_C_per_m2": {"e11": -0.03, "e12": -0.04, "e13": -0.03, "e14": 0.08, "e15": 0.03, "e16": 0.0, "e21": -0.01, "e22": -0.01, "e23": -0.01, "e24": 0.0, "e25": 0.09, "e26": 0.0, "e31": 0.0, "e32": 0.0, "e33": -0.01, "e34": -0.01, "e35": -0.02, "e36": 0.1}, "d_pC_per_N": {"d11": -0.3, "d12": -0.2, "d13": 0.0, "d14": 2.2, "d15": 0.7, "d16": 0.0, "d21": -0.1, "d22": -0.1, "d23": 0.1, "d24": 0.2, "d25": 2.4, "d26": -0.2, "d31": -0.1, "d32": 0.0, "d33": -0.1, "d34": -0.4, "d35": -0.8, "d36": 3.0}}, "ground_state": {"method": "r²SCAN+rVV10", "program": "dft", "energy_above_hull_meV_per_atom": 14, "magnetic_order": "none"}, "notes_on_the_results": {"notes": ["Elastic constants, with the atoms free and no field: C₁₁ = 65.9, C₁₂ = 32.2, C₁₃ = 35.4, C₂₂ = 63.8, C₂₃ = 35.0, C₃₃ = 67.3, C₄₄ = 37.5, C₅₅ = 37.4 and C₆₆ = 36.0 GPa, among others.", "The longitudinal e is largest in size along (x, y, z) = (−0.62, −0.53, 0.58), at +0.16 C/m². Of that, −0.57 comes from the electrons with the atoms held, and +0.73 from the atoms' shifts.", "A plate's most nearly longitudinal thickness vibration has a coupling k² of up to 0.3%, with the plate's normal along (x, y, z) = (−0.64, −0.53, 0.56). Along it, the static permittivity with the cell held is 8.6, and the stiffness against stretching is 102 GPa. A shear thickness vibration's k² is up to 0.5%, with the normal along (x, y, z) = (0.00, −0.68, 0.73). Its motion is along (x, y, z) = (1.00, −0.04, 0.00), with an e of 0.11 C/m² in size and a stiffness at zero field of 35.6 GPa. The static permittivity along that normal is 8.6.", "In a film that its substrate holds in the plane, the transverse coefficient e₃₁,f, which is the charge on its faces for a stretch in the plane, is up to 0.11 C/m² in size, with the film's normal along (x, y, z) = (0.00, 0.06, 1.00). With that normal, e₃₁,f is +0.11 C/m² for a stretch along (x, y, z) = (0.71, 0.70, −0.04), against −0.10 for one across that. Of the +0.11, −0.50 comes from the electrons with the atoms held, and +0.61 from the atoms' shifts, to which the vibration at 308 cm⁻¹ (79% Al and 13% Se, by kinetic energy) gives +0.40. The harvesting figure e₃₁,f²/ε is up to 0.16 GPa, with the normal along (x, y, z) = (0.00, 0.05, 1.00), where the film's relative permittivity is 8.8.", "In size, the largest longitudinal d is 2.0 pC/N, along (x, y, z) = (−0.61, −0.54, 0.58). The largest voltage coefficient g of a plate with electrodes on its faces, which is d over the free crystal's permittivity, both along its normal, is 25.9 mV m/N, along (x, y, z) = (−0.61, −0.54, 0.58). The largest shear coefficient of any cut is 3.2 pC/N in size, with the field along (x, y, z) = (0.00, −0.67, 0.75), and the shear in a plane that contains the field. The hydrostatic coefficient, which is the polarisation that an equal pressure on all sides gives, is 0.6 pC/N in size.", "The electrons' and the atoms' parts largely cancel, so e and the figures that follow from it are rough."]}, "run_times": {"this_property": ["r²SCAN+rVV10 finite-difference Γ-point phonons with their ground state (7 atoms, 100 k-points): 2.1 min on 16 vCPUs (AMD EPYC).", "r²SCAN DFPT permittivity and Born charges with their ground state (7 atoms, 100 k-points, further k-points of its own for the field's response): 61 s on 16 vCPUs (AMD EPYC).", "r²SCAN+rVV10 single point with Berry-phase polarisation, 13 runs (7 atoms, 100 k-points): 20 to 36 s each on 4 vCPUs (AMD EPYC), summing to 6.1 min.", "Together these used 74 vCPU-minutes."]}}